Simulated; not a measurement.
{"formula": "SnO", "space_group": "P4/nmm", "property": "surface energy and work function", "of": {"face": "(1 0 2)", "termination": "SnO, with SnO at 0.97 Å beneath it as cut"}, "method": {"name": "r²SCAN+rVV10 on a slab", "program": "dft", "known_error": "In our r²SCAN tests, work functions were 0.2 eV too low on average and up to 0.7 (37 faces of 16 crystals), and five elements' mean surface energies within 21% of measurement; compounds' are untested."}, "notes": ["The surface stress is rough: in our test on one face of a metal, it went from 0.8 to 1.9 N/m with the mesh and the thickness.", "Layers, chains or molecules can stay where the learned potential left them, with forces under the limit, so the outer atoms' moves are unsure.", "The cut breaks 5.9 Sn–O (2.22 Å) bonds per nm², for the two new faces together.", "The slab is bare and stoichiometric. A learned potential (PET-OMat) chose its cut and starting positions, from which r²SCAN+rVV10 relaxed it. A reconstruction may have been missed, and no other thickness was tried.", "The values leave out spin–orbit coupling."], "caution": "Some of these results are doubtful; see the notes after them.", "values": {"surface_energy_J_per_m2": 0.51, "work_function_eV": null, "tensile_surface_stress_averaged_over_directions_N_per_m": 0.2, "outer_atoms_move_out_from_slab_middle_A": {"Sn": 0.01, "O": -0.07}}, "structure": {"origin_choice": 2, "cell": {"a": 3.794, "c": 4.768}, "sites": [["Sn", "2c", 0.25, 0.25, 0.2403], ["O", "2a", 0.75, 0.25, 0]], "relaxed_in": "r²SCAN+rVV10", "starting_structure": "a measured one from the Crystallography Open Database", "slab": {"atoms": 28, "thickness_A": 14.1, "surface_cell": {"a": 3.79, "b": 8.96, "gamma": 90.0}}}, "ground_state": {"method": "r²SCAN+rVV10", "program": "dft", "energy_above_hull_meV_per_atom": 39, "magnetic_order": "none"}, "notes_on_the_results": {"notes": ["The crystal has next to no gap, but the slab has one of 0.52 eV, and its Fermi level is taken at the middle of that. So its levels are unreliable, and aren't given as values.", "The remaining notes are on the crystal's structure and ground state.", "Only estimates put some other structures of this formula higher, so one may still be lower. They rest partly on a stored DFT result in the DFT code's r²SCAN+rVV10, and partly on structures that a learned potential relaxed, and DFT didn't.", "The ground state's bands, in r²SCAN+rVV10, touch or overlap only slightly, and that functional can close a real gap."]}, "run_times": {"this_property": ["The learned potential PET-OMat, first guess at the structure, which DFT may not use (4 atoms): 10 s on 4 vCPUs (AMD EPYC).", "The learned potential PET-OMat, screening and relaxations of candidate slabs, 3 runs (at most 128 atoms): from 28 s (1 face) to 94 s (12 faces) on 16 vCPUs (AMD EPYC), summing to 2.5 min.", "r²SCAN+rVV10 relaxation in a fixed cell, 3 runs (cell with vacuum): from 16 s (12 atoms, 100 k-points, 4 steps) to 2.6 min (28 atoms, 30 k-points, 7 steps) on 16 vCPUs (AMD EPYC), summing to 5.2 min.", "r²SCAN+rVV10 single point, 4 runs: from 7 s (4 atoms, 3,150 k-points) to 18 s (4 atoms, 3,465 k-points) on 4 vCPUs (AMD EPYC), summing to 57 s.", "r²SCAN+rVV10 single point, 2 runs (28 atoms, cell with vacuum): 74 s (105 k-points) and 83 s (75 k-points) on 16 vCPUs (AMD EPYC).", "r²SCAN+rVV10 single point with band energies, 3 runs (cell with vacuum): from 13 s (12 atoms, 225 k-points, bands at 23 k-points) to 68 s (28 atoms, 75 k-points, bands at 21 k-points) on 16 vCPUs, summing to 2.1 min.", "Together these used 3.4 vCPU-hours.", "These runs were for 3 cuts of its faces together."]}}